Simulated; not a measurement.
{"series": "Core levels of the products of the adsorption of F2 on monoclinic ZrO₂(-111)", "what_changes": "how the surface is ended", "about": "These values are gathered from the members' own records, and the series may have further members that aren't given here. A pair of members is compared in the methods that have both. The methods disagree on it if two put it in opposite orders, each by more than any stated margin, and it's otherwise too close to tell if one is within that margin. Signs are counted likewise. A percentage is null where the mean size is within the margin. Agreement between methods doesn't show that they're right.", "quantities": [{"quantity": "F 1s binding energy from the clean face's vacuum level, in eV", "methods_and_checks": ["Plane-wave PAW DFT in VASP 6.6.1, as the difference of total energies with and without a core hole, corrected on a surface for the hole's periodic images. Each functional takes the same structure, which r²SCAN+rVV10 in our DFT code relaxed, mostly from a learned potential's proposal. Each element's binding energies are tied to one measured line, so the functionals' agreement on their size shows little, and it's their changes between members that test them. The runs have a frozen core, and on our test molecules r²SCAN's 2p shifts of Al, Si, P and S were on average 6 to 7% larger than all-electron PySCF's, by up to 0.6 eV, and some metals' were off by as large a share or more. A small shift whose initial- and final-state parts nearly cancel can be off by a larger one. A member with unlike atoms of an element gives the sort that its note names. Unless the quantity names an element, that atom can be of another element from one member to the next, as the one that binds comes first. Outside metals each face has its own zero, its vacuum level, so a change of binding energy between faces includes that of their potentials, and spectra wouldn't show it as it stands. Members can differ in their site and coverage, and their own records have the known errors."], "members": [{"member": "bare monoclinic ZrO₂(-111)", "note": "1s of F, bonded to 3 Zr of the surface; its sort is unchecked against measurements", "r²SCAN": 690.34, "HSE06": 690.32, "PBEsol": 690.3}, {"member": "hydroxylated monoclinic ZrO₂(-111), with 4.5 bridging OH per nm²", "note": "1s of F, bonded to Zr of the surface; its sort is unchecked against measurements", "r²SCAN": 688.48, "HSE06": 688.4, "PBEsol": 688.54}], "agreement": {"margin": 0.1, "all methods": {"on_each_member's_sign": {"agree": 2, "disagree": 0}, "on_each_pair's_order": {"agree": 1, "disagree": 0}}, "HSE06 against r²SCAN": {"on_each_member's_sign": {"agree": 2, "disagree": 0}, "on_each_pair's_order": {"agree": 1, "disagree": 0}, "mean_difference": -0.05, "mean_absolute_difference_as_percent_of_the_mean_size": 0.0, "mean_absolute_difference_in_changes_between_members_as_percent_of_their_mean_size": 3.2}, "PBEsol against r²SCAN": {"on_each_member's_sign": {"agree": 2, "disagree": 0}, "on_each_pair's_order": {"agree": 1, "disagree": 0}, "mean_difference": 0.01, "mean_absolute_difference_as_percent_of_the_mean_size": 0.0, "mean_absolute_difference_in_changes_between_members_as_percent_of_their_mean_size": 5.4}}}, {"quantity": "shift from free F2's F bonded to F, in eV", "methods_and_checks": ["Plane-wave PAW DFT in VASP 6.6.1, as the difference of total energies with and without a core hole, corrected on a surface for the hole's periodic images. Each functional takes the same structure, which r²SCAN+rVV10 in our DFT code relaxed, mostly from a learned potential's proposal. Each element's binding energies are tied to one measured line, so the functionals' agreement on their size shows little, and it's their changes between members that test them. The runs have a frozen core, and on our test molecules r²SCAN's 2p shifts of Al, Si, P and S were on average 6 to 7% larger than all-electron PySCF's, by up to 0.6 eV, and some metals' were off by as large a share or more. A small shift whose initial- and final-state parts nearly cancel can be off by a larger one. A member with unlike atoms of an element gives the sort that its note names. Unless the quantity names an element, that atom can be of another element from one member to the next, as the one that binds comes first. Outside metals each face has its own zero, its vacuum level, so a change of binding energy between faces includes that of their potentials, and spectra wouldn't show it as it stands. Members can differ in their site and coverage, and their own records have the known errors."], "members": [{"member": "bare monoclinic ZrO₂(-111)", "note": "1s of F, bonded to 3 Zr of the surface; counted from free F2's F bonded to F; its sort is unchecked against measurements", "r²SCAN": -6.4, "HSE06": -6.41, "PBEsol": -6.54}, {"member": "hydroxylated monoclinic ZrO₂(-111), with 4.5 bridging OH per nm²", "note": "1s of F, bonded to Zr of the surface; counted from free F2's F bonded to F; its sort is unchecked against measurements", "r²SCAN": -8.26, "HSE06": -8.33, "PBEsol": -8.3}], "agreement": {"margin": 0.1, "all methods": {"on_each_member's_sign": {"agree": 2, "disagree": 0}, "on_each_pair's_order": {"agree": 1, "disagree": 0}}, "HSE06 against r²SCAN": {"on_each_member's_sign": {"agree": 2, "disagree": 0}, "on_each_pair's_order": {"agree": 1, "disagree": 0}, "mean_difference": -0.04, "mean_absolute_difference_as_percent_of_the_mean_size": 0.5, "mean_absolute_difference_in_changes_between_members_as_percent_of_their_mean_size": 3.2}, "PBEsol against r²SCAN": {"on_each_member's_sign": {"agree": 2, "disagree": 0}, "on_each_pair's_order": {"agree": 1, "disagree": 0}, "mean_difference": -0.09, "mean_absolute_difference_as_percent_of_the_mean_size": 1.2, "mean_absolute_difference_in_changes_between_members_as_percent_of_their_mean_size": 5.4}}}, {"quantity": "shift from the substrate's own line, of a surface atom that the species has changed, in eV", "methods_and_checks": ["Plane-wave PAW DFT in VASP 6.6.1, as the difference of total energies with and without a core hole, corrected on a surface for the hole's periodic images. Each functional takes the same structure, which r²SCAN+rVV10 in our DFT code relaxed, mostly from a learned potential's proposal. Each element's binding energies are tied to one measured line, so the functionals' agreement on their size shows little, and it's their changes between members that test them. The runs have a frozen core, and on our test molecules r²SCAN's 2p shifts of Al, Si, P and S were on average 6 to 7% larger than all-electron PySCF's, by up to 0.6 eV, and some metals' were off by as large a share or more. A small shift whose initial- and final-state parts nearly cancel can be off by a larger one. A member with unlike atoms of an element gives the sort that its note names. Unless the quantity names an element, that atom can be of another element from one member to the next, as the one that binds comes first. Outside metals each face has its own zero, its vacuum level, so a change of binding energy between faces includes that of their potentials, and spectra wouldn't show it as it stands. Members can differ in their site and coverage, and their own records have the known errors."], "members": [{"member": "bare monoclinic ZrO₂(-111)", "note": "3d5/2 of surface Zr bonded to 5 O, and to 2 F of the species; its sort is unchecked against measurements", "r²SCAN": 0.55, "HSE06": 0.59, "PBEsol": 0.53}, {"member": "hydroxylated monoclinic ZrO₂(-111), with 4.5 bridging OH per nm²", "note": "3d5/2 of surface Zr bonded to 6 O, and to F of the species; its sort is unchecked against measurements", "r²SCAN": 0.2, "HSE06": 0.21, "PBEsol": 0.2}], "agreement": {"margin": 0.1, "all methods": {"on_each_member's_sign": {"agree": 2, "disagree": 0}, "on_each_pair's_order": {"agree": 1, "disagree": 0}}, "HSE06 against r²SCAN": {"on_each_member's_sign": {"agree": 2, "disagree": 0}, "on_each_pair's_order": {"agree": 1, "disagree": 0}, "mean_difference": 0.025, "mean_absolute_difference_as_percent_of_the_mean_size": 6.7, "mean_absolute_difference_in_changes_between_members_as_percent_of_their_mean_size": 8.6}, "PBEsol against r²SCAN": {"on_each_member's_sign": {"agree": 2, "disagree": 0}, "on_each_pair's_order": {"agree": 1, "disagree": 0}, "mean_difference": -0.01, "mean_absolute_difference_as_percent_of_the_mean_size": 2.7, "mean_absolute_difference_in_changes_between_members_as_percent_of_their_mean_size": 5.7}}}]}